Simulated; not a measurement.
{"formula": "Zr3NiIr2GaAl2", "space_group": "Amm2", "property": "surface energy and work function", "of": {"face": "(0 1 0)", "terminations": ["Ir, with Zr at 0.39 Å beneath it as cut", "Al, with ZrNiGa at 1.51 Å beneath it as cut"]}, "method": {"name": "r²SCAN on a slab", "program": "dft", "known_error": "In our r²SCAN tests, work functions were 0.2 eV too low on average and up to 0.7 (37 faces of 16 crystals), and five elements' mean surface energies within 21% of measurement; compounds' are untested."}, "notes": ["The slab has no spin, so any moment that Ni would take up at the face is left out.", "The surface stress is rough: in our test on one face of a metal, it went from 0.8 to 1.9 N/m with the mesh and the thickness.", "The cut breaks 16.2 Zr–Al (3.03 to 3.05 Å), 8.1 Ir–Al (2.70 to 2.71 Å), 8.1 Zr–Ga (3.02 Å), 8.1 Zr–Ir (2.77 Å), 4.1 Ir–Ga (2.74 Å) and 4.1 Zr–Ni (2.84 Å) bonds per nm², for the two new faces together.", "The slab's two sides differ, so its energy and stress are their means, and any pair of numbers is in the order of the terminations.", "The slab is bare and stoichiometric. A learned potential (PET-OMat) chose its cut and starting positions, from which r²SCAN relaxed it, with its middle held. A reconstruction may have been missed, and no other thickness was tried.", "The values leave out spin–orbit coupling."], "values": {"mean_surface_energy_J_per_m2": 2.14, "work_function_eV": [4.03, 4.11], "mean_tensile_surface_stress_averaged_over_directions_N_per_m": 0.8, "outer_atoms_move_out_from_slab_middle_A": [{"Ir": -0.18}, {"Al": -0.31}]}, "structure": {"cell": {"a": 3.458, "b": 12.253, "c": 7.122}, "sites": [["Zr", "2a", 0, 0, 0], ["Zr", "4d", 0, 0.2002, 0.3921], ["Ni", "2a", 0, 0, 0.5944], ["Ir", "4e", 0.5, 0.1685, 0.0907], ["Ga", "2b", 0.5, 0, 0.3445], ["Al", "4e", 0.5, 0.1231, 0.7193]], "relaxed_in": "r²SCAN", "starting_structure": "a calculated one from the Open Quantum Materials Database", "slab": {"atoms": 27, "thickness_A": 18.4, "surface_cell": {"a": 3.46, "b": 7.12, "gamma": 90.0}}}, "ground_state": {"method": "r²SCAN", "program": "dft", "energy_above_hull_meV_per_atom": 19, "magnetic_order": "none"}, "notes_on_the_results": {"notes": ["Another cut of this face gives 2.13 J/m², as the mean of its two sides."]}, "run_times": {"this_property": ["The learned potential PET-OMat, first guess at the structure, which DFT may not use (9 atoms): 7 s on 4 vCPUs (Intel Xeon).", "The learned potential PET-OMat, screening and relaxations of candidate slabs, 3 runs (at most 112 atoms): from 40 s (1 face) to 5.3 min (12 faces) on 16 vCPUs, summing to 6.7 min.", "r²SCAN relaxation in a fixed cell, 5 runs (cell with vacuum): from 73 s (54 atoms, 33 k-points, 6 steps) to 3.0 min (45 atoms, 25 k-points, 7 steps) on 16 vCPUs, summing to 9.4 min.", "r²SCAN single point, 10 runs: from 38 s (9 atoms, 1,408 k-points) to 2.5 min (54 atoms, 64 k-points, cell with vacuum) on 16 vCPUs, summing to 13 min.", "Together these used 7.8 vCPU-hours.", "These runs were for 5 cuts of its faces together."]}}